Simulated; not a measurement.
{"formula": "La2Te4SO14", "space_group": "P-1", "property": "relaxed structure and formation energy", "method": {"name": "r²SCAN", "program": "our DFT code", "known_error": "On oxides and halides in our tests, it missed measured formation enthalpies by 0.07 eV per atom and volumes by 1% on average. Its competing phases and elements may have used any of our builds. Put on one zero, their energies agreed within 0.13 meV per atom in nine of ten, but about one magnetic run in fifty ended in another state."}, "notes": ["A learned potential took the relaxation's first steps, and DFT finished it. No distortion of lower symmetry was looked for, except any that an order of spins or orbitals brings, so the crystal may be unstable against one.", "The values with spin–orbit coupling rest on a further run, with no atom moved. All the others leave it out. In our tests on six compounds, our DFT code and VASP differed by 0.01 eV per atom on average in the coupling's effect on the formation energy.", "The hull is built from a list of measured and predicted phases of these elements, in the same method. Most of those were relaxed by a learned potential and then loosely by DFT, which in a few left the potential's cell as it was.", "A label such as La1 counts that element's sites, in the structure's order.", "Our list of phases has no other structure of this formula, so none was compared.", "The gap in r²SCAN is typically 20 to 30% too narrow, by our tests."], "values": {"formation_energy_eV_per_atom": -1.914, "energy_above_hull_meV_per_atom": 0, "cohesive_energy_eV_per_atom": 4.76, "band_gap_eV": 3.89, "gap_is_direct": false, "least_direct_gap_eV": 3.98, "density_g_per_cm3": 5.26, "volume_Å3_per_atom": 15.7, "magnetic_order": "none", "formation_energy_with_spin_orbit_eV_per_atom": -1.904, "band_gap_with_spin_orbit_eV": 3.83, "least_direct_gap_with_spin_orbit_eV": 3.9, "dimensions_of_bonding": 3, "is_polar": false, "nearest_neighbours_Å": {"S–O": 1.47, "Te–O": 1.84, "La–O": 2.3}, "neighbours": {"La1": "9 O (8 at 2.42 to 2.63 and 1 at 3.10 Å)", "La2": "8 O at 2.30 to 2.90 Å [1 more O at 3.13 Å]", "Te1": "4 O (3 at 1.84 to 2.05 and 1 at 2.38 Å)", "Te2 and Te3": "3 O at 1.87 to 1.98 Å [TeO₃ trigonal pyramid]", "Te4": "3 O (1 at 1.86, 1 at 1.87 and 1 at 1.93 Å) [TeO₃ trigonal pyramid]", "S": "4 O (1 at 1.47, 2 at 1.48 and 1 at 1.50 Å)", "O1": "1 Te at 1.88 Å and 3 La (1 at 2.49, 1 at 2.62 and 1 at 3.10 Å)", "O2 and O9": "1 S at 1.47 to 1.48 Å", "O3, O7, O11 and O12": "1 Te at 1.86 to 1.89 Å and 2 La at 2.41 to 2.63 Å", "O4 and O5": "1 S at 1.48 to 1.50 Å and 1 La at 2.45 to 2.55 Å", "O6": "1 Te at 1.84 Å and 1 La at 2.30 Å", "O8": "2 Te at 1.87 and 2.38 Å and 1 La at 2.57 Å", "O10 and O13": "2 Te at 1.93 to 2.05 Å (133 to 138° apart)", "O14": "1 Te at 1.87 Å and 2 La at 2.49 and 2.90 Å"}, "lowest_mixture_of_other_formulas": [{"formula": "La2Te4O11", "space_group": "C2/c", "share_of_atoms": 0.54, "formation_energy_eV_per_atom": -1.98, "structure_is_from": "the Materials Project"}, {"formula": "La2(SO4)3", "space_group": "C2/c", "share_of_atoms": 0.27, "formation_energy_eV_per_atom": -2.341, "structure_is_by_analogy": true}, {"formula": "TeO2", "space_group": "P4_32_12", "share_of_atoms": 0.191, "formation_energy_eV_per_atom": -1.056, "structure_is_from": "the Materials Project"}], "energy_above_that_mixture_meV_per_atom": -13}, "structure": {"cell": {"a": 7.059, "b": 9.604, "c": 10.232, "alpha": 89.78, "beta": 72.3, "gamma": 86.13}, "sites": [["La", "2i", 0.1376, 0.205, 0.4166], ["La", "2i", 0.2804, 0.9616, 0.7168], ["Te", "2i", 0.1324, 0.2468, 0.0397], ["Te", "2i", 0.2465, 0.8869, 0.2171], ["Te", "2i", 0.4273, 0.6443, 0.8706], ["Te", "2i", 0.4481, 0.6944, 0.4503], ["S", "2i", 0.0286, 0.4554, 0.7271], ["O", "2i", 0.0079, 0.9147, 0.3625], ["O", "2i", 0.0811, 0.6408, 0.1698], ["O", "2i", 0.0806, 0.1219, 0.1872], ["O", "2i", 0.0828, 0.3949, 0.5861], ["O", "2i", 0.1017, 0.4139, 0.2686], ["O", "2i", 0.2005, 0.1139, 0.9017], ["O", "2i", 0.2138, 0.7844, 0.5624], ["O", "2i", 0.2156, 0.7806, 0.9088], ["O", "2i", 0.2143, 0.4891, 0.7552], ["O", "2i", 0.3804, 0.726, 0.2835], ["O", "2i", 0.378, 0.0117, 0.2928], ["O", "2i", 0.3973, 0.1553, 0.5499], ["O", "2i", 0.4211, 0.2467, 0.0445], ["O", "2i", 0.4705, 0.2961, 0.3097]], "relaxed_in": "r²SCAN", "before_relaxation": {"source": "a guess, made by putting other elements into another crystal's structure, and relaxing or resizing it with learned potentials", "space_group": "P-1", "cell": {"a": 7.094, "b": 9.544, "c": 10.268, "alpha": 89.97, "beta": 72.72, "gamma": 86.46}, "sites": [["La", "2i", 0.1371, 0.2022, 0.4165], ["La", "2i", 0.2845, 0.9604, 0.7157], ["Te", "2i", 0.1329, 0.2455, 0.0404], ["Te", "2i", 0.2406, 0.8861, 0.2176], ["Te", "2i", 0.4287, 0.6434, 0.8686], ["Te", "2i", 0.4455, 0.6939, 0.451], ["S", "2i", 0.0364, 0.4556, 0.7234], ["O", "2i", 0.0064, 0.9181, 0.3653], ["O", "2i", 0.0707, 0.6423, 0.1746], ["O", "2i", 0.079, 0.1201, 0.1884], ["O", "2i", 0.0887, 0.396, 0.5828], ["O", "2i", 0.093, 0.4131, 0.2712], ["O", "2i", 0.1988, 0.1109, 0.9029], ["O", "2i", 0.2129, 0.7838, 0.5641], ["O", "2i", 0.2181, 0.7811, 0.9067], ["O", "2i", 0.2217, 0.4896, 0.7514], ["O", "2i", 0.3735, 0.7236, 0.2854], ["O", "2i", 0.3773, 0.0121, 0.2909], ["O", "2i", 0.4006, 0.1532, 0.5483], ["O", "2i", 0.4213, 0.2455, 0.0432], ["O", "2i", 0.4673, 0.2958, 0.3109]]}}, "notes_on_the_results": {"notes": ["Through its 9 O, La1 shares a face with 1 La, edges with 3 La and 1 Te, and corners with 5 Te and 2 S. Through its 8 O, La2 shares a face with 1 La, edges with 2 La and 2 Te, and corners with 5 Te. Through its 3 to 4 O, each Te shares an edge with 0 to 1 La, and corners with 1 to 4 La and 1 to 2 Te (Te–O–Te 129 to 138°). Through its 4 O, S shares corners with 2 La.", "The formation energy is relative to double hcp La, trigonal Te, orthorhombic S₈ and O₂ molecules.", "The relaxed crystal is itself among the listed phases, one built by analogy with a form of Gd₂Te₄SO₁₄.", "No moments survive from a start with parallel spins.", "The band gap is indirect, from the zone-boundary point k = (0.5, 0, 0.5) to Γ. The least direct gap lies at the zone-boundary point k = (0.5, 0.5, 0.5). Here k is in the reciprocal axes of the conventional cell."]}, "run_times": {"relaxation_and_ground_state": ["The learned potential PET-MAD, first guess at the structure, which DFT may not use (42 atoms): 22 s on 4 vCPUs (Intel Xeon).", "Our DFT code, r²SCAN single point, 3 runs (42 atoms): from 7 s (12 k-points) to 23 s (60 k-points) on 16 vCPUs (AMD EPYC), summing to 40 s.", "Our DFT code, r²SCAN relaxation (42 atoms, 18 k-points, 10 steps): 28 s on 16 vCPUs (AMD EPYC).", "Our DFT code, r²SCAN single point with band energies, 2 runs (42 atoms, 18 k-points): 27 s (bands at 51 k-points) and 38 s (bands at 76 k-points) on 16 vCPUs (AMD EPYC).", "Our DFT code, r²SCAN+SOC single point with band energies (42 atoms, 12 k-points, bands at 11 k-points): 34 s on 16 vCPUs (AMD EPYC).", "Together these used 46 vCPU-minutes."]}}